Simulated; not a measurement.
{"formula": "ZnNi2IrO6", "space_group": "R3", "property": "orbital make-up of the electronic states", "method": {"name": "r²SCAN+U (U = 2.4 eV on Ni), with Löwdin's projections of the states", "program": "our DFT code", "known_error": "In our tests on eleven compounds of Cr to Ni, VASP's U, which acts on other orbitals than our DFT code's, gave the d states 1 to 9 points more of the valence edge, in one made the lowest empty state another band's, and moved the d states' centre up by up to 0.4 eV and the anion's p down by up to 0.6 in the five where those were compared, while another choice of orbitals often changes a share by 10 to 60% of itself."}, "notes": ["Our DFT code projects the states on free atoms' orbitals, made orthogonal by Löwdin's method, and our own script averages over energy, so counts and shares are approximate.", "A shell's centre is the mean energy of the middle 80% of its filled states, over all its element's atoms, and its marks are the means around their 10% and 90% points. Its count includes its share of the bonds, so a formally empty shell has one too.", "What a shell has below the lowest energy that is counted, as in the 2s bands of N, O and F, is left out, so its count can be short.", "In our tests against measurement (in arXiv:1505.05245 and arXiv:2007.11150), r²SCAN put the d states of Zn and Cd 1.6 to 3.2 eV too high.", "Energies are from the valence-band top, and states are counted down to −12 eV, or −17 for Zn 3d. A shell may have gaps between its marks, so its centre is a mean and needn't be a level. Weight in a distant band can pull a mark far out, and the centre too.", "The U lowers the filled states of the shell that it acts on and raises the empty ones, so these figures depend on its size.", "The shares of the highest filled and the lowest empty state are means over any states that are degenerate with them. Those within 0.3 eV can differ, since a flatter band nearby can outweigh that state.", "The rest of the states lies in shells that aren't named, such as most elements' outer s, or in no orbital, as between the atoms. Most metals' empty p shells aren't projected on, so their neighbours' counts and shares take in part of that weight.", "These states are calculated without spin–orbit coupling, which would split Ir 5d.", "The remaining notes are on the crystal's structure and ground state.", "The magnetic orders were compared without spin–orbit coupling, which is strong on Ir, and can change which is lowest.", "r²SCAN+U can choose the wrong magnetic order, or give one to a crystal that really has none."], "caution": "The crystal's structure or ground state is in some doubt; see the notes after the results.", "values": {"filled_shells": {"Zn 3d": {"electrons_per_atom": 9.9, "centre_eV": -5.07, "lower_mark_eV": -6.4, "upper_mark_eV": -3.2}, "Ni 3d": {"electrons_per_atom": 8.2, "centre_eV": -3.07, "lower_mark_eV": -5.8, "upper_mark_eV": -1.3}, "Ir 5d": {"electrons_per_atom": 6.2, "centre_eV": -4.74, "lower_mark_eV": -7.3, "upper_mark_eV": -0.6}, "O 2p": {"electrons_per_atom": 5.0, "centre_eV": -3.76, "lower_mark_eV": -7.0, "upper_mark_eV": -0.9}}, "shares_within_0.3_eV_of_the_valence_band_top_percent": {"O 2p": 62, "Ir 5d": 17, "Ni 3d": 16, "Zn 3d": 2, "the rest": 2}, "shares_within_0.3_eV_of_the_conduction_band_bottom_percent": {"Ir 5d": 48, "O 2p": 41, "Ni 3d": 4, "Zn 3d": 1, "the rest": 6}, "shares_of_the_highest_filled_state_percent": {"O 2p": 66, "Ni 3d": 23, "Ir 5d": 9, "Zn 3d": 1, "the rest": 1}, "shares_of_the_lowest_empty_state_percent": {"Ir 5d": 47, "O 2p": 39, "Ni 3d": 7, "the rest": 7}, "other_spins_edge_below_the_valence_band_top_eV": 0.17, "other_spins_edge_above_the_conduction_band_bottom_eV": 2.64, "top_and_bottom_have_opposite_spins": false}, "structure": {"cell": {"a": 5.088, "c": 13.686}, "sites": [["Zn", "3a", 0, 0, 0], ["Ni", "3a", 0, 0, 0.211], ["Ni", "3a", 0, 0, 0.7186], ["Ir", "3a", 0, 0, 0.5181], ["O", "9b", 0.0068, 0.3568, 0.7834], ["O", "9b", 0.0413, 0.6736, 0.2787]], "relaxed_in": "r²SCAN+U (U = 2.4 eV on Ni)", "starting_structure": "a calculated one from the Alexandria database"}, "ground_state": {"method": "r²SCAN+U", "program": "our DFT code", "energy_above_hull_meV_per_atom": 50, "magnetic_order": "ferrimagnetic"}, "notes_on_the_results": {"notes": ["The remaining notes are on the crystal's structure and ground state.", "The electrons with a U may settle in several states, and this is the lowest that a search found in this cell.", "The crystal has moments on Ir, which has no U, and in our tests on such compounds so narrow a gap in r²SCAN+U was typically a seventh of HSE06's."]}, "run_times": {"this_property": ["Our DFT code, r²SCAN+U single point with density of states (10 atoms, 7×7×7 k-mesh, 13×13×13 k-mesh for the density of states, spin-polarised): 63 s on 16 vCPUs (AMD EPYC)."]}}